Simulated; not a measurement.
{"formula": "La2Rh4IrB4", "space_group": "Fmmm", "property": "plasma frequency and Fermi velocity", "method": {"name": "r²SCAN", "program": "The DFT code and BoltzTraP2 26.3.1", "known_error": "In our tests on 28 metals, its plasma frequencies missed the measured ones by 13% in the median and were mostly too high, most of all in the magnets Fe and FeSn, at 1.7 and 2.6 times the measured."}, "notes": ["BoltzTraP2 interpolated the bands from 240 irreducible k-points. The sums over the Fermi surface are at 300 K, without spin–orbit coupling. The plasma frequency is Drude's, unscreened. All electrons are taken to have one mean free path λ, which isn't calculated. Correlations that make electrons heavier are left out."], "values": {"plasma_frequency_eV": 2.7, "rms_fermi_velocity_1e5_m_per_s": 3.42, "resistivity_times_mean_free_path_1e-16_ohm_m2": 24.5, "lowest_plasma_frequency_eV": 1.71, "highest_plasma_frequency_eV": 3.68, "resistivity_times_mean_free_path_along_best_axis_1e-16_ohm_m2": 14.4, "resistivity_times_mean_free_path_along_worst_axis_1e-16_ohm_m2": 47.8}, "structure": {"cell": {"a": 5.524, "b": 10.036, "c": 11.33}, "sites": [["La", "8i", 0, 0, 0.3569], ["Rh", "8e", 0.25, 0.25, 0], ["Rh", "8f", 0.25, 0.25, 0.25], ["Ir", "4a", 0, 0, 0], ["B", "16m", 0, 0.1617, 0.1294]], "relaxed_in": "r²SCAN", "starting_structure": "a calculated one from the Open Quantum Materials Database"}, "ground_state": {"method": "r²SCAN", "program": "dft", "energy_above_hull_meV_per_atom": 0, "magnetic_order": "none"}, "notes_on_the_results": {"notes": ["The plasma frequency is 3.68 eV along b, 2.31 along a and 1.71 along c, with a root mean square of 2.70. On their own k-mesh, these sums have 0.34 states per eV and atom at the Fermi level.", "The resistivity times λ is 14.4 × 10⁻¹⁶ Ω m² along b, 31.4 along a and 47.8 along c, with a harmonic mean of 24.5."]}, "run_times": {"this_property": ["r²SCAN single point with band energies, 3 runs (11 atoms, 7×7×7 k-mesh): from 8 s (bands at 99 k-points) to 17 s (bands at 320 k-points) on 16 vCPUs (AMD EPYC), summing to 37 s.", "BoltzTraP2, band interpolation and Boltzmann transport, 2 runs (11 atoms, 6 bands): 4 s (99 irreducible k-points) and 4 s (240 irreducible k-points) on 4 vCPUs (AMD EPYC).", "Together these used 10 vCPU-minutes."]}}